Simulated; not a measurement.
{"formula": "Lu(OH)2Cl", "space_group": "P2_1/m", "property": "infrared spectrum", "method": {"name": "r²SCAN+rVV10, from the harmonic vibrations at Γ and the Born charges, with the response to a field in r²SCAN", "program": "dft", "known_error": "In our tests of r²SCAN on 200 measured infrared and Raman lines of 41 crystals, half of the frequencies were within 1.6% and nine in ten within 7%, soft ones worst, but no intensity was compared with a measurement."}, "notes": ["By symmetry, the optical modes are 12Ag + 6Bg, seen in Raman spectra alone; and 5Au + 10Bu, seen in infrared spectra alone.", "Only a few kinds of bond are examined in naming a mode's motion, so it may also stretch others.", "The lines are at their harmonic, transverse frequencies. Stability away from Γ wasn't calculated. Intensities are areas, averaged over directions and for a mole of the formula as it's written. A relative one has the largest as 100, and is null where symmetry forbids the line. Brackets give the direction of the field that is absorbed. Only the main shares of the kinetic energy are given.", "Harmonic stretches of bonds to H lie several per cent above the real ones.", "The remaining notes are on the crystal's structure and ground state.", "The gap in r²SCAN+rVV10 is typically 20 to 30% too narrow, by our tests."], "values": {"infrared_active_lines": 15, "strongest_line_cm-1": 3687, "its_intensity_km_per_mol": 848, "total_intensity_km_per_mol": 3057, "highest_polar_longitudinal_frequency_cm-1": 3713, "lines": [{"frequency_cm-1": 104, "symmetry": "Bg", "relative_intensity": null, "raman_active": true, "kinetic_energy": "Lu 90%"}, {"frequency_cm-1": 105, "symmetry": "Ag", "relative_intensity": null, "raman_active": true, "kinetic_energy": "Lu 92%"}, {"frequency_cm-1": 119, "symmetry": "Bu (⊥ b)", "relative_intensity": 7, "raman_active": false, "kinetic_energy": "Cl 82%, Lu 16%"}, {"frequency_cm-1": 128, "symmetry": "Au (∥ b)", "relative_intensity": 12, "raman_active": false, "kinetic_energy": "Cl 84%"}, {"frequency_cm-1": 144, "symmetry": "Bg", "relative_intensity": null, "raman_active": true, "kinetic_energy": "Cl 91%"}, {"frequency_cm-1": 156, "symmetry": "Ag", "relative_intensity": null, "raman_active": true, "kinetic_energy": "Cl 58%, Lu 41%"}, {"frequency_cm-1": 163, "symmetry": "Ag", "relative_intensity": null, "raman_active": true, "kinetic_energy": "Lu 51%, Cl 42%"}, {"frequency_cm-1": 191, "symmetry": "Bu (⊥ b)", "relative_intensity": 18, "raman_active": false, "kinetic_energy": "Cl 77%, Lu 19%"}, {"frequency_cm-1": 209, "symmetry": "Ag", "relative_intensity": null, "raman_active": true, "kinetic_energy": "Cl 86%"}, {"frequency_cm-1": 269, "symmetry": "Au (∥ b)", "relative_intensity": 24, "raman_active": false, "kinetic_energy": "O 83%", "motion": "shifts OH groups"}, {"frequency_cm-1": 292, "symmetry": "Bu (⊥ b)", "relative_intensity": 22, "raman_active": false, "kinetic_energy": "O 84%", "motion": "shifts OH groups"}, {"frequency_cm-1": 327, "symmetry": "Bg", "relative_intensity": null, "raman_active": true, "kinetic_energy": "O 98%", "motion": "shifts OH groups"}, {"frequency_cm-1": 331, "symmetry": "Ag", "relative_intensity": null, "raman_active": true, "kinetic_energy": "O 82%", "motion": "shifts OH groups"}, {"frequency_cm-1": 331, "symmetry": "Au (∥ b)", "relative_intensity": 7, "raman_active": false, "kinetic_energy": "O 93%", "motion": "shifts OH groups"}, {"frequency_cm-1": 368, "symmetry": "Bu (⊥ b)", "relative_intensity": 7, "raman_active": false, "kinetic_energy": "O 85%", "motion": "shifts OH groups"}, {"frequency_cm-1": 384, "symmetry": "Bg", "relative_intensity": null, "raman_active": true, "kinetic_energy": "O 97%", "motion": "shifts OH groups"}, {"frequency_cm-1": 397, "symmetry": "Ag", "relative_intensity": null, "raman_active": true, "kinetic_energy": "O 93%", "motion": "shifts OH groups"}, {"frequency_cm-1": 406, "symmetry": "Bu (⊥ b)", "relative_intensity": 7, "raman_active": false, "kinetic_energy": "O 84%", "motion": "shifts OH groups"}, {"frequency_cm-1": 440, "symmetry": "Ag", "relative_intensity": null, "raman_active": true, "kinetic_energy": "O 93%", "motion": "shifts OH groups"}, {"frequency_cm-1": 457, "symmetry": "Ag", "relative_intensity": null, "raman_active": true, "kinetic_energy": "O 92%", "motion": "shifts OH groups"}, {"frequency_cm-1": 481, "symmetry": "Bu (⊥ b)", "relative_intensity": 6, "raman_active": false, "kinetic_energy": "O 87%", "motion": "shifts OH groups"}, {"frequency_cm-1": 603, "symmetry": "Au (∥ b)", "relative_intensity": 68, "raman_active": false, "kinetic_energy": "H 94%", "motion": "turns OH groups"}, {"frequency_cm-1": 636, "symmetry": "Bg", "relative_intensity": null, "raman_active": true, "kinetic_energy": "H 99%", "motion": "turns OH groups"}, {"frequency_cm-1": 756, "symmetry": "Au (∥ b)", "relative_intensity": 0, "raman_active": false, "kinetic_energy": "H 95%", "motion": "turns OH groups"}, {"frequency_cm-1": 757, "symmetry": "Ag", "relative_intensity": null, "raman_active": true, "kinetic_energy": "H 95%", "motion": "turns OH groups"}, {"frequency_cm-1": 760, "symmetry": "Bu (⊥ b)", "relative_intensity": 51, "raman_active": false, "kinetic_energy": "H 90%", "motion": "turns OH groups"}, {"frequency_cm-1": 767, "symmetry": "Bg", "relative_intensity": null, "raman_active": true, "kinetic_energy": "H 98%", "motion": "turns OH groups"}, {"frequency_cm-1": 841, "symmetry": "Bu (⊥ b)", "relative_intensity": 7, "raman_active": false, "kinetic_energy": "H 92%", "motion": "turns OH groups"}, {"frequency_cm-1": 861, "symmetry": "Ag", "relative_intensity": null, "raman_active": true, "kinetic_energy": "H 91%", "motion": "turns OH groups"}, {"frequency_cm-1": 3670, "symmetry": "Bu (⊥ b)", "relative_intensity": 23, "raman_active": false, "kinetic_energy": "H 94%", "motion": "stretches O–H"}, {"frequency_cm-1": 3670, "symmetry": "Ag", "relative_intensity": null, "raman_active": true, "kinetic_energy": "H 94%", "motion": "stretches O–H"}, {"frequency_cm-1": 3687, "symmetry": "Bu (⊥ b)", "relative_intensity": 100, "raman_active": false, "kinetic_energy": "H 94%", "motion": "stretches O–H"}, {"frequency_cm-1": 3688, "symmetry": "Ag", "relative_intensity": null, "raman_active": true, "kinetic_energy": "H 94%", "motion": "stretches O–H"}]}, "structure": {"cell": {"a": 6.13, "b": 3.493, "c": 6.518, "beta": 104.91}, "sites": [["Lu", "2e", 0.2203, 0.25, 0.3927], ["O", "2e", 0.0437, 0.25, 0.6603], ["O", "2e", 0.6053, 0.25, 0.4069], ["H", "2e", 0.133, 0.25, 0.8064], ["H", "2e", 0.6269, 0.25, 0.2648], ["Cl", "2e", 0.7267, 0.25, 0.9238]], "relaxed_in": "r²SCAN+rVV10", "starting_structure": "a measured one from the Crystallography Open Database"}, "ground_state": {"method": "r²SCAN+rVV10", "program": "dft", "energy_above_hull_meV_per_atom": 0, "magnetic_order": "none"}, "notes_on_the_results": {"notes": ["The Born charges, as means over directions and each element's atoms, are 3.64 for Lu, −1.71 for O, 0.51 for H and −1.24 for Cl. A line's dipole needn't follow from the mean Born charges, since their principal values run from −2.00 to −1.35 for O and from −1.56 to −0.82 for Cl."]}, "run_times": {"this_property": ["r²SCAN+rVV10 finite-difference Γ-point phonons with their ground state (12 atoms, 72 k-points): 41 s on 16 vCPUs (AMD EPYC).", "r²SCAN DFPT permittivity and Born charges with their ground state (12 atoms, 72 k-points, further k-points of its own for the field's response): 14 s on 16 vCPUs (AMD EPYC).", "Together these used 15 vCPU-minutes."]}}